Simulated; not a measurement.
{"fragment": "RhCl3", "formula": "RhCl3", "covered_by": "H*, 24 in the cell, or 15.2 a nm²", "face": "MnP-type RhSi(011)", "about": "Part of a network of reactions for the thermal atomic layer deposition of RhSi on itself. The slab was cut from the crystal at rev-vdW-DF2's lattice (a = 5.570, b = 3.107, c = 6.393 Å), and is 7.0 Å thick, with its lowest 50% of atoms held and Si outermost. In rev-vdW-DF2 it had the lowest surface energy of 38 endings of 9 low-index faces that aren't polar, each in its smallest cell, at chemical potentials midway between those of the film's equilibria with its two neighbouring solids. In rev-vdW-DF2's tests of this slab with Cl, CO and an adatom, a finer k-mesh than the energies' moved an energy of adsorption by up to 0.02 eV (1.2%), and more held layers by 0.05 eV (3.8%), where the percentages are of those energies' mean size. The film is taken to be this form of the crystal, though it may grow in another, or be amorphous.", "method": "Plane-wave PAW DFT in our DFT code. rev-vdW-DF2 made the structures and vibrations, from starts that learned potentials proposed, and r²SCAN+rVV10, optB88-vdW and RPBE are single points on those structures. optB88-vdW is close kin to rev-vdW-DF2, so their agreement shows little. RPBE has no dispersion, so it binds large fragments too weakly, to the slab and to each other. A star marks what is adsorbed. Energies are electronic, with no zero-point energy unless they say so. PET-MAD ran with D3 dispersion. The slab is Rh48Si48, with its lowest 48 atoms held, in a cell of 1.58 nm² by 25 Å, with a dipole correction. Its k-mesh is 2×2 shifted for structures and 2×2 shifted for energies, which are extrapolated from a Gaussian smearing of 0.2 eV. Each energy had a search for lower electronic states. rev-vdW-DF2's also tested for a magnet, and the other methods have spin only where it found one. In a bond or a structure the slab's atoms are marked (s) and the layer's (l), and z is from the slab's highest atom under the layer alone. Atoms count as bonded within 1.22 times the sum of their covalent radii plus 0.1 Å, and hollows of different stacking aren't told apart. Wavenumbers are with the slab held still, so by the reduced mass the stretch of a bond to one of its atoms is too low, by up to about half where that atom is much the lighter. The layer is held still too, so the stretch of a heavy atom's bond to one of its light atoms can be several times too low. The layer's copies are spectators, and whatever the equation names is added to them. Every structure has that same count, which stay whole on the slab but are arranged anew, and its energy is taken against the layer alone, as its own search arranged it, which needn't be the lowest way. What is added can squeeze the spectators into the rest of a small cell, which can cost more than on a wide face at this coverage. Only a metal atom that is added, bare or in a complex, may bond to spectators, and not if one of its ligands is their like. Any other bond to one counts as another species, and so as another step. Whether such a layer would form, or last at a process's temperature, isn't tested here.", "the_layer_alone_in_rev-vdW-DF2": {"copies_by_their_bonds": {"H to 1 Rh": 16, "H to 1 Si": 8}}, "known_errors": ["Against 9 binding energies of H, O and small molecules on Ru, Rh and Ir, derived from measurements, the mean absolute error was 0.33 eV (29% of the mean size) in rev-vdW-DF2, 0.49 (43%) in r²SCAN+rVV10, 0.33 (29%) in optB88-vdW and 0.29 (25%) in RPBE. In rev-vdW-DF2, all of them were too strong. RPBE's error is mostly that of NH₃ and two alkanes, which it binds too weakly or not at all. In rev-vdW-DF2, 7 differences between them of over 0.2 eV (0.61 on average) were 25% off, and 100% had the right sign. So rev-vdW-DF2 missed our pass mark (0.2 eV and 25%, with differences under 50% off and 85% right in sign). Trends between faces are barely tested. No measured case had a halogen, a precursor or a large ligand, or was on Mo or a compound.", "In all 26 whole reactions that were checked against tabulated enthalpies (of metal halides, carbonyls and RuO₄), all four methods put the way from the gaseous precursor to the film too far uphill, by a mean 1.6 to 1.9 eV a molecule (47% to 57% of the mean size). Their spread doesn't show this error, and how it's shared among the steps is unknown.", "That check is of clean faces. Among spectators only two values were checked, water's binding among O on Ru and CO's barrier to burning among O on Rh (with 0.44 of a layer, against the measured 0.5), and the mean absolute error was 0.18 eV (20% of the mean size) in rev-vdW-DF2, 0.33 (37%) in r²SCAN+rVV10, 0.18 (21%) in optB88-vdW and 0.27 (30%) in RPBE. These are too few for a pass.", "A lower arrangement may exist. A fragment that is no step's reactant has seldom had such a start.", "Of 161 random states and tops on covered faces, a search twice as long from another seed found one lower by over 0.1 eV for 29 (18%), by 1.12 eV at most, and only a higher one for 25. It found one for 1 of the 2 that had none.", "In 14 random cases with no spin in the narrower cells, VASP's r²SCAN+rVV10 gave the saddles' heights over their two ends within 0.008 eV of this program's on average (1.0% of their mean size), and 0.04 eV at worst."], "search": "The learned potential PET-MAD relaxed 56 starts, and then 32 changes to the lowest. The starts brought the free molecule down onto the layer or into a hole in it, or took its poses from the clean face, so a lower form may lie behind a barrier. Some were set aside, as it broke up (5 starts); a spectator rose out of contact with the slab (3 starts); two spectators came within bonding distance (2 starts). Another learned potential relaxed the lowest again. DFT relaxed 6 of the proposed structures.", "reaction": "RhCl3(g) → RhCl3*", "its_energy_eV": {"covered": {"rev-vdW-DF2": -3.62, "r²SCAN+rVV10": -3.73, "optB88-vdW": -3.53, "RPBE": -2.37, "range": "1.36 eV, 41% of their mean size (0.20 eV without RPBE)", "signs": "agree"}, "clean": {"rev-vdW-DF2": -4.79, "r²SCAN+rVV10": -4.97, "optB88-vdW": -4.83, "RPBE": -3.38}}, "rise_from_the_clean_face_eV": {"rev-vdW-DF2": 1.17, "r²SCAN+rVV10": 1.23, "optB88-vdW": 1.31, "RPBE": 1.01, "range": "0.30 eV, 25% of their mean size (0.14 eV without RPBE)", "signs": "agree"}, "entrance": "PET-MAD pressed the molecule through the layer onto the slab and lifted it off in several ways, and DFT relaxed only the highest point of the lowest one or two, with the height of its centre held and springs that keep its bonds from stretching far, which can raise it. A point whose layer then moved by over 0.8 Å is passed over, so the easiest way in may be lower. It lay 3.9 Å from the slab, and at -0.68 eV against the free molecule in rev-vdW-DF2. So no clear barrier over the gas was seen, but the potential may hide one further in.", "in_rev-vdW-DF2": {"bonded": "Rh to 1 Rh and 1 Si; Cl to 1 Si; Rh to a spectator's H", "bonded_on_the_clean_face": "Rh to 2 Rh and 2 Si; Cl to 1 Rh (×2); Cl to 1 Si", "bonds_to_the_slab_Å": {"Rh1–Si(s)": [2.25], "Rh1–Rh(s)": [2.85], "Cl4–Si(s)": [2.18]}, "own_bonds_Å": {"Rh1–Cl2": 2.31, "Rh1–Cl3": 2.29, "Rh1–Cl4": 2.49}, "bader_charge_e": -1.33, "bader_charges_e": {"Rh1": 0.15, "Cl2": -0.41, "Cl3": -0.47, "Cl4": -0.61}, "work_function_eV": {"the_layer_alone": 5.16, "with_it": 5.82}, "to_the_nearest_spectators_Å": ["Rh1–H(l) 1.69", "Cl2–H(l) 2.47", "Cl2–H(l) 2.57"], "structure_Å": "Rh1 0.00 0.00 1.78; Cl2 2.29 0.24 1.91; Cl3 -0.25 1.32 3.64; Cl4 -2.36 -0.74 2.04; Rh(s) -0.24 -1.01 -0.88; Si(s) -0.07 1.36 -0.01; Si(s) -2.52 -1.19 -0.09; H(l) 0.26 -1.37 0.83; H(l) 2.38 -1.75 0.45; H(l) 2.16 2.39 0.51"}, "doubts": ["Some of these results are doubtful; see the notes after them."], "notes_on_the_results": {"doubts": ["In rev-vdW-DF2 2 of 6 starts of RhCl3* didn't stay as they were. The lowest of those became RhCl2* + Cl*, 0.04 eV above the given state, which may be short-lived.", "In rev-vdW-DF2 1 of 5 starts of RhCl3* on the clean face didn't stay as they were. The lowest of those became RhCl2* + Cl*, 0.15 eV below the given state, which may be short-lived.", "On PET-MAD 79 of 112 starts of RhCl3* on the clean face broke up, so it may split as it lands. Its state is only the lowest that stayed whole."]}, "run_times": ["a search for a fragment's layers with the learned potential PET-MAD (134 atoms): 4,256 s on 16 vCPUs (AMD EPYC).", "anneals by molecular dynamics, and relaxations with a learned potential, and not DFT (120 atoms): 114 s on one shared H100.", "relaxations with a learned potential, and not DFT, 2 runs (120 to 124 atoms): 1 s each on one shared H100.", "rev-vdW-DF2 relaxation of a slab in our DFT code, 10 runs (120 to 124 atoms): 76 to 871 s each on 16 vCPUs (AMD EPYC, Intel Xeon).", "rev-vdW-DF2 single point on a slab in our DFT code, with a search for lower electronic states, 5 runs (120 to 124 atoms): 27 to 1,168 s each on 16 vCPUs (AMD EPYC, Intel Xeon).", "a search for a fragment's poses with the learned potential PET-MAD (100 atoms): 780 s on 16 vCPUs (AMD EPYC).", "a search for a fragment's poses among spectators with the learned potential PET-MAD (124 atoms): 1,540 s on 16 vCPUs (Intel Xeon).", "r²SCAN+rVV10 single point on a slab in our DFT code, with a search for lower electronic states, 3 runs (120 to 124 atoms): 201 to 1,240 s each on 16 vCPUs (Intel Xeon).", "optB88-vdW single point on a slab in our DFT code, with a search for lower electronic states, 3 runs (120 to 124 atoms): 45 to 495 s each on 16 vCPUs (AMD EPYC, Intel Xeon).", "RPBE single point on a slab in our DFT code, with a search for lower electronic states, 3 runs (120 to 124 atoms): 42 to 228 s each on 16 vCPUs (AMD EPYC, Intel Xeon).", "rev-vdW-DF2 force constants of an adsorbate by finite differences in our DFT code (124 atoms): 652 s on 16 vCPUs (Intel Xeon).", "rev-vdW-DF2 relaxation with a molecule's height held in our DFT code, with the learned potential PET-MAD choosing the steps, 2 runs (124 atoms): 338 to 903 s each on 16 vCPUs (AMD EPYC, Intel Xeon)."]}